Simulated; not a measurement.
{"formula": "NaHF2", "space_group": "R-3m", "property": "dielectric response", "method": {"name": "r²SCAN perturbation theory, at 0 K", "program": "dft"}, "notes": ["Any group that turns in the real crystal, and would add to the static permittivity, is held here in one orientation.", "The indices and the reflectance, at normal incidence, hold well below the gap and above the vibrations, and the polarisability is by Clausius and Mossotti's relation. A single permittivity is a mean over directions, and the single index and the reflectance follow from the mean electronic permittivity. The principal indices are listed lowest first, and the birefringence is their spread.", "Tensors have x along a and y in the plane of a and b, and a Born tensor is that of the atom at its site's listed position, with a row for each direction of the field.", "The listed frequencies are harmonic, at Γ and transverse, with each degenerate set given once. Stability away from Γ wasn't calculated.", "The remaining notes are on the crystal's structure and ground state.", "The gap of a halide in r²SCAN is typically 25 to 35% too narrow, by our tests."], "caution": "Some of these results are doubtful; see the notes after them.", "structure": {"cell": {"a": 3.427, "c": 13.712}, "sites": [["Na", "3a", 0, 0, 0], ["H", "3b", 0, 0, 0.5], ["F", "6c", 0, 0, 0.4172]], "relaxed_in": "r²SCAN", "starting_structure": "a measured one, of the deuterated compound, from the Crystallography Open Database"}, "values": {"static_permittivity": 5.18, "electronic_permittivity": 1.69, "ionic_permittivity": 3.49, "refractive_index": 1.3, "principal_refractive_indices": [1.277, 1.277, 1.349], "birefringence": 0.072, "reflectance_below_the_gap": 0.017, "electronic_polarisability_Å3_per_formula_unit": 2.08, "static_permittivity_tensor": [[3.06, 0, 0], [0, 3.06, 0], [0, 0, 9.44]], "electronic_permittivity_tensor": [[1.63, 0, 0], [0, 1.63, 0], [0, 0, 1.82]], "born_charges_e": [{"site": "Na", "mean": 1.03}, {"site": "H", "mean": 0.91, "tensor": [[0.35, 0, 0], [0, 0.35, 0], [0, 0, 2.02]]}, {"site": "F", "mean": -0.97, "tensor": [[-0.69, 0, 0], [0, -0.69, 0], [0, 0, -1.52]]}], "infrared_active_frequencies_cm-1": [210, 243, 1203, 1425], "permittivity_that_each_adds": [1.82, 0.88, 0.07, 0.72], "other_optical_frequencies_cm-1": [162, 670], "highest_polar_longitudinal_frequency_cm-1": 2123}, "measured": ["Measured: highest zone-centre phonon 1500 cm⁻¹ (A2u, HF2 asymmetric stretch, broad band, vibrational and neutron spectroscopy).", "Measured: refractive index 1.331 (at 589 nm, greatest principal value).", "Measured: refractive index 1.26 (at 589 nm, middle principal value).", "Measured: refractive index 1.33 (single crystal, at 589 nm, along c)."], "ground_state": {"method": "r²SCAN", "program": "dft", "energy_above_hull_meV_per_atom": 0, "magnetic_order": "none"}, "notes_on_the_results": {"notes": ["Of the 3.49 that the ions add to the mean permittivity, 1.82 comes from the vibration at 210 cm⁻¹ (kinetic energy 62% Na and 38% F), 0.88 from that at 243 cm⁻¹ (63% Na and 36% F) and 0.72 from that at 1425 cm⁻¹ (98% H). The polar vibrations' mean frequency, weighted by what each adds and taken over inverse squares, is 249 cm⁻¹.", "The lowest optical vibration's kinetic energy is 100% F, and the highest one's 98% H.", "A proton lies in a short hydrogen bond, which harmonic vibrations describe poorly.", "The structure's symmetry forbids piezoelectricity."], "on_the_method": {"known_error": "In our tests against measurements, in r²SCAN, electronic permittivities of main-group and closed-shell compounds were typically 4% too high (65 crystals), and static ones under 20 were 4% off (85, mostly measured at room temperature), but no tested crystal was molecular or hydrogen-bonded."}}, "run_times": {"this_property": ["r²SCAN DFPT Γ-point phonons, permittivity and Born charges with their ground state (4 atoms, 196 k-points, further k-points of its own for the field's response): 11 s on 4 vCPUs (AMD EPYC)."]}}